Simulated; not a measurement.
{"property": "XPS core-level shifts at a defect", "host": "monoclinic HfO₂", "formula": "HfO2", "space_group": "P2_1/c", "defect": "S on a site of O next to Sn on a site of Hf", "symbol": "S_O–Sn_Hf(+2)", "charge": 2, "series": ["Core-level shifts of S in monoclinic HfO₂", "Core-level shifts of Sn in monoclinic HfO₂", "Core-level shifts of the host's atoms around a guest on a site of O next to Sn on a site of Hf in monoclinic HfO₂"], "method": "Every value is calculated by DFT, and not measured, in the plane-wave PAW program VASP 6.6.1. The cell has 144 sites, on a lattice from r²SCAN in our DFT code, with one mean-value k-point, a cutoff of 410 eV and the PAW files Hf_sv_GW, O, S_GW and Sn_d. The start is the lowest state of this charge in an earlier search of many sites, shapes and spins, in r²SCAN and HSE06. Its relaxation is in the meta-GGA r²SCAN, as a closed shell. That state's bonds, charges and core levels are used to choose at most three atoms, within 5.5 Å of the defect. On that structure, r²SCAN, the screened hybrid HSE06 and the GGA PBEsol give each one's binding energy as the difference of two total energies (ΔSCF), without and with a whole core hole. Its electron leaves the cell, the valence electrons relax, and the atoms and the other core electrons are held. The hole has no spin, and there is no spin–orbit coupling. Such an energy holds a constant of the PAW file, so only its shift is given, from a reference in the same supercell. Our own code aligns each cell with the perfect one by its far atoms' core levels, and takes out the potential of a charged defect's images, as Kumagai and Oba's point charges (Phys. Rev. B 89, 195205) in the crystal's calculated static permittivity. Bader charges are from critic2, with the smooth valence density summed in the whole density's basins, so they can differ from all-electron ones. The warm-ups start from neutral atoms' density, which in a charged cell draws a harmless warning from VASP's mixer (BRMIX).", "definitions": "A positive shift is to a higher binding energy. It's that between two peaks of one sample, with one Fermi level, in the limit of few defects. A defect that moves the Fermi level also moves all the peaks together, which isn't counted. A charged defect's own potential is counted, with no screening by free carriers or by a nearby defect of the other sign. The initial-state part is from the Kohn–Sham core level in the ground state, and the screening part is the rest, which is negative where the electrons screen the hole better than at the reference. The final state is the one that an SCF with a closed shell reached, and there are no satellites, widths or intensities. Few atoms lie beside a dilute defect, so a shift doesn't show that its peak could be seen. A small v is a vacancy.", "lab_check": "This method missed its lab check, whose mark was a mean miss of 25%. On 36 shifts of a host's atom with one or two known bonds changed, r²SCAN's mean miss was 0.63 eV, or 56% of the measured shifts' mean size (59% in HSE06 and 52% in PBEsol). Of the 34 that were measured at 0.3 eV or more, it gave 33 the right sign and 1 almost no shift, but it gave the smaller shift of Si–H in silicon the wrong sign. All are lines of O, C, Si, Ge or As, so no metal's line was checked, and none was measured at a lone defect in a bulk crystal. They are of the same bond at a surface, at an interface or in a film, where its strain, screening and charge differ. Our shift was too large in 13 of the 14 where our defect was charged (mostly O–H), and too small in 15 of the 22 where it was neutral. On 6 shifts between two forms of a guest, mostly in heavily doped or implanted samples, r²SCAN's mean miss was 2.55 eV (89%), with every sign right. Most of that miss is from two shifts in SiO₂ between forms of opposite charge, which it made about 2.5 times too large.", "known_error": "In our tests in r²SCAN, a cell about twice as large moved 35 shifts at 16 charged defects by a mean 0.02 eV (1.5% of their mean size) and at most 0.08, and 12 shifts at 6 neutral ones by a mean 0.04 eV (6%) and at most 0.15, at a deep defect in silicon. A cutoff of 600 eV with harder PAW files for the light elements moved 20 shifts by a mean 0.01 eV (0.7%). Like atoms' core levels in the perfect cells differ by up to 0.04 eV, and mostly by under 0.01, so a shift of under 0.1 eV means little. Searching 61 defects again, with three times the random moves, found a lower state at 7 of their 183 stable charges (4%).", "notes": ["In our tests on a few gas molecules, the frozen core of this PAW file for S made S 2p shifts about 6% larger than all-electron ΔSCF's in PySCF.", "In our tests on a few gas molecules, this PAW file for Hf, with its frozen core, made Hf 4f shifts from the HfO₂ molecule's line about 0.3 eV (19%) larger than all-electron ΔSCF's in PySCF."], "lines": [{"line": "S 2p", "atom": "S1", "which": "the defect's own S", "neighbours_in_r²SCAN": "1 O at 1.72 Å and 4 Hf at 2.48 to 3.30 Å", "Bader_charge_in_r²SCAN_e": -0.12, "against": "the line of S_O(0) in the same crystal", "shift_eV": {"r²SCAN": 3.08, "HSE06": 3.22, "PBEsol": 2.9}, "agreement_between_methods": "The three methods agree on the sign. They span 0.32 eV, or 10% of their mean size.", "parts_in_r²SCAN_eV": {"initial_state": 3.0, "screening": 0.08}, "alignment_and_images_included_in_r²SCAN_eV": 0.39, "reference_sites_in_r²SCAN": [{"neighbours": "5 Hf at 2.37 to 3.18 Å and 8 O at 2.68 to 3.00 Å", "Bader_charge_e": -1.11}]}, {"line": "Sn 3d", "atom": "Sn2", "which": "the defect's own Sn", "neighbours_in_r²SCAN": "6 O at 2.03 to 2.22 Å", "Bader_charge_in_r²SCAN_e": 2.51, "against": "the line of Sn_Hf(0) in the same crystal", "shift_eV": {"r²SCAN": 0.66, "HSE06": 0.68, "PBEsol": 0.64}, "agreement_between_methods": "The three methods agree on the sign. They span 0.04 eV, or 6% of their mean size.", "parts_in_r²SCAN_eV": {"initial_state": 0.68, "screening": -0.02}, "alignment_and_images_included_in_r²SCAN_eV": 0.44, "reference_sites_in_r²SCAN": [{"neighbours": "7 O at 2.04 to 2.39 Å", "Bader_charge_e": 2.56}]}, {"line": "Hf 4f", "atom": "Hf10", "which": "the Hf whose bonds the defect changes most, or one of several such, which is on or near a site of its own, 2.3 Å from the nearest part of the defect", "neighbours_in_r²SCAN": "6 O at 2.02 to 2.27 Å and 1 S at 2.48 Å", "Bader_charge_in_r²SCAN_e": 2.55, "against": "the line of Hf in the perfect crystal", "shift_eV": {"r²SCAN": 0.38, "HSE06": 0.42, "PBEsol": 0.35}, "agreement_between_methods": "The three methods agree on the sign. They span 0.07 eV, or 18% of their mean size.", "parts_in_r²SCAN_eV": {"initial_state": 0.54, "screening": -0.16}, "alignment_and_images_included_in_r²SCAN_eV": 0.45, "reference_sites_in_r²SCAN": [{"neighbours": "7 O at 2.04 to 2.25 Å", "Bader_charge_e": 2.65}]}], "structure_in_r²SCAN": {"shape": "One S lies between the sites, with 1 O at 1.72 Å and 3 Hf at 2.48 to 2.58 Å. One Sn lies on a 7-fold site of Hf, with 6 O at 2.03 to 2.22 Å. A 3-fold site of O is empty, 1.36 Å from the S and 2.26 Å from the Sn. Those two atoms are 3.35 Å apart. The empty site of O is of kind 2 of 2, which has 3 Hf at 2.04 to 2.14 Å in the perfect crystal.", "largest_force_eV_per_Å": 0.04, "triplet_above_the_closed_shell_at_this_structure_and_k_point_eV": 2.87, "nearest_and_most_shifted_atoms": {"columns": "atom, x, y and z (Å from the defect's middle), Bader charge (e), and initial-state shift (eV; Hf 4f, O 1s, S 2p and Sn 3d) from its own site in the perfect crystal, or for one of the defect's own atoms from its reference", "rows": ["S1 0.127 -0.019 1.525 -0.12 +3.00", "Sn2 -0.444 -0.351 -1.764 +2.51 +0.68", "O3 -0.007 1.175 2.750 -1.18 +2.71", "O4 0.712 1.229 -2.295 -1.29 +0.63", "O5 -1.081 -1.753 -3.093 -1.33 +0.69", "O6 1.304 -1.257 -1.250 -1.29 +0.84", "O7 -1.789 0.869 -0.674 -1.34 +0.84", "O8 -1.433 -1.777 -0.446 -1.33 +0.60", "O9 -1.580 0.754 -3.317 -1.34 +0.35", "Hf10 -1.000 2.114 0.936 +2.55 +0.54", "Hf11 2.312 -0.773 0.554 +2.57 +0.45", "O12 0.989 -2.349 1.143 -1.27 +0.35", "Hf13 -1.370 -0.383 3.600 +2.62 +0.53", "O14 0.398 -1.423 3.871 -1.28 +0.36", "O15 0.871 2.897 1.168 -1.30 +0.56", "O16 -2.462 0.818 1.961 -1.35 +0.36", "O17 -1.563 3.429 -0.493 -1.33 +0.62", "O18 -1.944 3.457 2.154 -1.33 +0.70"]}, "references": {"S_O(0)": "One S lies 0.70 Å from a 3-fold site of O, with 4 Hf at 2.37 to 3.05 Å and 8 O at 2.68 to 3.00 Å. The site of O that holds S is of kind 2 of 2, which has 3 Hf at 2.04 to 2.14 Å in the perfect crystal.", "Sn_Hf(0)": "One Sn lies on a 7-fold site of Hf, with 7 O at 2.04 to 2.39 Å."}, "primitive_cell_Å": ["5.1136 0.0000 -0.0068", "0.0000 5.1816 0.0000", "-0.8647 0.0000 5.2237"], "supercell_matrix": [[-1, 2, -1], [1, 2, 1], [2, -1, -1]], "nearest_image_Å": 12.4}, "run_times": ["r²SCAN relaxation in VASP, with core levels and a triplet's single point, 3 runs (144 atoms): 564 to 1,025 s each on 16 vCPUs (AMD EPYC, Intel Xeon).", "r²SCAN relaxation of the perfect cell in VASP, with core levels and Bader charges (144 atoms): 341 s on 16 vCPUs (AMD EPYC).", "r²SCAN single point in VASP, and its Bader charges in critic2, 4 runs (144 atoms): 270 to 375 s each on 16 vCPUs (AMD EPYC, Intel Xeon).", "r²SCAN single points without a core hole and with each, in VASP, from a semilocal warm-up, 5 runs (144 atoms): 305 to 891 s each on 16 vCPUs (AMD EPYC, Intel Xeon).", "HSE06 single point without a core hole, in VASP, from a semilocal warm-up, 4 runs (144 atoms): 1,096 to 2,024 s each on 16 vCPUs (AMD EPYC, Intel Xeon).", "HSE06 single point with a core hole, in VASP, from a semilocal warm-up, 8 runs (144 atoms): 1,254 to 1,914 s each on 16 vCPUs (AMD EPYC, Intel Xeon).", "PBEsol single points without a core hole and with each, in VASP, from a semilocal warm-up, 5 runs (144 atoms): 185 to 620 s each on 16 vCPUs (AMD EPYC, Intel Xeon).", "PBEsol single point without a core hole, in VASP, from a semilocal warm-up (144 atoms): 222 s on 16 vCPUs (AMD EPYC)."]}